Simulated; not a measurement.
{"formula": "Zr4Re2N", "space_group": "Fd-3m", "property": "orbital make-up of the electronic states", "method": {"name": "r²SCAN, with Löwdin's projections of the states", "program": "our DFT code", "known_error": "In our tests on 61 crystals, our DFT code and VASP agreed within 0.05 eV on a centre and 1 point on a share nine times in ten, but another choice of orbitals often changes a share by 10 to 60% of itself, and typically moves a centre by 0.1 eV, or by 0.3 for an early metal's d and 0.7 for a metal's p."}, "notes": ["Our DFT code projects the states on free atoms' orbitals, made orthogonal by Löwdin's method, and our own script averages over energy, so counts and shares are approximate.", "A shell's centre is the mean energy of the middle 80% of its filled states, over all its element's atoms, and its marks are the means around their 10% and 90% points. Its count includes its share of the bonds, so a formally empty shell has one too.", "What a shell has below the lowest energy that is counted, as in the 2s bands of N, O and F, is left out, so its count can be short.", "Energies are from the Fermi level, and states are counted down to −12 eV. A shell may have gaps between its marks, so its centre is a mean and needn't be a level. Weight in a distant band can pull a mark far out, and the centre too.", "Densities of states are of both spins, and are converged to about 5%, except beside narrow peaks and in dips. Those at the Fermi level are averaged over about 0.1 eV, so beside a steep edge they take in its tail.", "The rest of the states lies in shells that aren't named, such as most elements' outer s, or in no orbital, as between the atoms. Most metals' empty p shells aren't projected on, so their neighbours' counts and shares take in part of that weight.", "These states are calculated without spin–orbit coupling, which would split Re 5d."], "values": {"filled_shells": {"Zr 4d": {"electrons_per_atom": 2.9, "centre_eV": -2.16, "lower_mark_eV": -4.5, "upper_mark_eV": -0.5}, "Re 5d": {"electrons_per_atom": 6.0, "centre_eV": -2.09, "lower_mark_eV": -3.9, "upper_mark_eV": -0.6}, "N 2p": {"electrons_per_atom": 4.1, "centre_eV": -4.2, "lower_mark_eV": -5.3, "upper_mark_eV": -2.4}}, "states_at_the_fermi_level_per_eV_per_atom": 0.62, "mean_states_per_eV_per_atom_in_ranges_from_the_fermi_level": {"−1.5 to 0 eV": 0.9, "−0.3 to 0 eV": 0.68, "0 to 0.3 eV": 0.44, "0 to 1.5 eV": 0.58}, "shares_at_the_fermi_level_percent": {"Zr 4d": 50, "Re 5d": 26, "N 2p": 2, "the rest": 22}, "states_at_the_fermi_level_per_eV_per_atom_of_its_element": {"Zr 4d": 0.54, "Re 5d": 0.57, "N 2p": 0.07}}, "structure": {"origin_choice": 2, "cell": {"a": 12.42}, "sites": [["Zr", "16c", 0, 0, 0], ["Zr", "48f", 0.4396, 0.125, 0.125], ["Re", "32e", 0.2078, 0.2078, 0.2078], ["N", "16d", 0.5, 0.5, 0.5]], "relaxed_in": "r²SCAN", "starting_structure": "a calculated one from the Materials Project"}, "ground_state": {"method": "r²SCAN", "program": "our DFT code", "energy_above_hull_meV_per_atom": 68, "magnetic_order": "none"}, "notes_on_the_results": {"notes": ["Within 1.5 eV of the Fermi level the density of states, per eV and atom and averaged over about 0.1 eV, is highest (1.50) at the lower end of that range. Within 1.5 eV of the Fermi level it is lowest (0.33) at +0.60 eV."]}, "run_times": {"this_property": ["Our DFT code, r²SCAN single point with density of states (28 atoms, 5×5×5 k-mesh, 9×9×9 k-mesh for the density of states): 43 s on 16 vCPUs (Intel Xeon)."]}}